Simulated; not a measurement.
{"formula": "ZrO2", "space_group": "P4_2/nmc", "property": "point defect", "of": {"defect": "interstitial Si"}, "method": {"name": "DD-RSH-CAM supercell at one k-point, with the atoms relaxed from where r²SCAN left them after a search in PBEsol, and corrected for its size", "program": "VASP 6.6.1, with our DFT code for the band gap and the permittivities, and pydefect 0.10.1 for the correction", "known_error": "This sort of defect wasn't checked systematically, but donors' levels deeper than 0.1 eV were 0.4 eV from measured ones on average, and anion vacancies' 0.2 eV; those tests had no relaxation in the hybrid. This method failed a later check on impurities of many sorts, though it would have passed without the cases in Ge. It missed 6 of 24 measured levels, and we allowed at most a fifth. With each missed one put at a band edge, it was off by 19% of the gap on average, and a guess of mid-gap by 28%. That leaves out 82 more, which it hadn't settled or hadn't been run for. Of the 17 in hosts other than Ge it missed 3, and was off by 14%, against that guess's 25%."}, "notes": ["Charges from +4 to 0 were calculated, in a supercell of 60 atoms whose images lie 9.6 Å apart. There, at one mean-value k-point, away from Γ, VASP relaxed 19 defect structures with PBEsol, and then, with r²SCAN, the best at each charge that the defect held. A relaxation stops, often at its first step in the second functional, once it is predicted to gain under 4 meV more in the first or 8 meV in the second, and that gain is counted. One that runs out of steps may have up to 50 meV left. The size correction (after Kumagai and Oba) uses a static permittivity of 18 to 75 by axis.", "Each charge's spin was chosen at a k-point that splits degenerate levels, and in PBEsol unless another came close there, so a higher one may be the true one. Only its likeliest places were calculated, so a lower one may have been missed. Only the nearest neighbours are listed, so longer bonds may be left out.", "The remaining notes are on the crystal's structure and ground state.", "The gap in r²SCAN is typically 20 to 30% too narrow, by our tests."], "caution": "Some of these results are doubtful; see the notes after them.", "values": {"stable_charges": null, "transition_levels": null}, "structure": {"origin_choice": 2, "cell": {"a": 3.601, "c": 5.228}, "sites": [["Zr", "2a", 0.75, 0.25, 0.75], ["O", "4d", 0.25, 0.25, 0.0532]], "relaxed_in": "r²SCAN", "starting_structure": "a calculated one from the Materials Project"}, "ground_state": {"method": "r²SCAN", "program": "our DFT code", "energy_above_hull_meV_per_atom": 27, "magnetic_order": "none"}, "notes_on_the_results": {"notes": ["The defect's levels aren't settled, since at a charge of +2 the whole cell rearranged. Started from the same rearrangement, the perfect supercell gains nothing that matters in PBEsol, so the rearrangement is the defect's own, and reaches too far for this cell. The study goes on without counting those runs of the defect, so none of the numbers below is settled.", "VASP then relaxed the perfect cell and six of the defect's structures in DD-RSH-CAM, on the same lattice. The perfect cell's atoms moved by up to 0.02 Å, which gained 0.04 eV, and the defect's structures were given the same moves beforehand. The valence-band top is the perfect cell's highest level, moved by r²SCAN's step from its k-point to the true top. The gap of 6.66 eV is DD-RSH-CAM's by our DFT code on r²SCAN's structure, plus the 0.04 eV by which relaxing widened it at the cell's k-point. DD-RSH-CAM's share of exact exchange falls from 100% at short range to 20% at long range, which is the inverse of the crystal's electronic permittivity, and is half way between at 0.3 Å. Where a band edge is made of d levels whose shell isn't full, DD-RSH-CAM's gap can be far too wide: by 1 to 3 eV in the monoxides from MnO to NiO (Liu et al., 2020, J. Phys.: Condens. Matter 32, 015502). In our tests it is 0.7 eV too wide in TiO₂, whose shell is empty, and in LiCoO₂, whose cobalt has no moment, it is 6.5 eV where HSE06 gives 4.2.", "As the Fermi level rises through the gap, the defect's charge goes from +4 to +2, then 0. (+4/+2) lies 5.42 eV above the valence-band top and 1.24 eV below the conduction-band bottom. It takes more than one electron at once, but there the charge +3 lies 0.02 eV higher, so near that a negative U isn't shown. (+2/0) lies 5.47 eV above the valence-band top and 1.19 eV below the conduction-band bottom. It takes more than one electron at once (negative U), and there the charge +1 lies 0.68 eV higher.", "Counting from the valence-band top, the study from r²SCAN's energies, in HSE06's gap of 5.7 eV, has (+4/0) at 4.76 eV. That puts (+4/0) 0.94 eV below HSE06's conduction-band bottom.", "At a charge of +2, it has 4 O at 1.70 to 1.84 Å, and 3 O atoms have moved 0.6 to 0.8 Å off their sites. At a charge of 0, it has 2 O at 1.69 Å, and 3 O atoms have moved 0.6 to 0.8 Å off their sites. At a charge of +4, it has 6 O at 1.72 to 1.85 Å.", "The defect's own relaxation in DD-RSH-CAM gained 0.04 eV at +4, 0.05 eV at +3, 0.11 eV at +2, 0.05 eV at +1 and 0.06 eV at 0.", "At a charge of +2 the defect can capture a hole from the valence-band top, which frees 5.40 eV. Its luminescence isn't settled, since its levels aren't, so these numbers are only for information. The atoms then move, by 4.5 amu^½ Å in mass-weighted distance, and give 1.50 eV to phonons, so the emission peaks at 3.90 eV. Of that relaxation, 0.42 eV is the correction for the cell's size, mostly for the ions' polarisation beyond it. The motion and its forces are only those within the cell. By the forces that set off that motion, the phonons' mean energy is 68 meV, and so the Huang–Rhys factor is 22. That makes the band 0.75 eV wide at half its height in the cold, and 0.81 eV at 300 K. The two states' parabolas cross 2.5 eV up, which is the classical barrier to capture without light. Any error in DD-RSH-CAM's gap passes into these energies. This capture is at the level (+3/+2), 5.40 eV above the valence-band top and 1.26 eV below the conduction-band bottom. That isn't among the levels above, since the state at a charge of +3 misses being stable by 0.02 eV where it comes nearest. In that state, with one unpaired electron and 63% of the atoms' spin on one Zr, it has 5 O at 1.69 to 1.97 Å, and 2 O atoms have moved 0.6 to 0.7 Å towards it.", "At a charge of +2 and 0 at least one starting structure didn't settle, or rearranged the whole cell, and is left out. No run was made at a negative charge, since the search stops where PBEsol shows no level of the defect's own for more electrons, so such a state isn't ruled out.", "These further numbers aren't settled. Another state at a charge of +2 isn't counted, since the whole cell rearranged before the hybrid's own relaxation. If it is counted, then by DD-RSH-CAM's own states, at +4, +3, +2, +1 and 0, (+4/+2) lies 1.38 eV below the conduction-band bottom, and (+2/0) lies 1.04 eV below the conduction-band bottom.", "No functional gave this defect settled charges or levels, so there are none to compare.", "Across a series of dopants between the atoms in this crystal, r²SCAN, HSE06 and DD-RSH-CAM mostly agree on the trend of the levels that all three give as values. Among 11 dopants, 33 pairs of those levels have the same charges and lie at least 5% of the gap apart in some functional, and all three put 28 of these pairs in the same order. That leaves out any level that one of them doesn't settle, on which they may agree less. On whether a dopant can turn positive, negative, both or neither anywhere in the gap, they agree for 10 of the 11 whose stable charges all three give.", "The remaining notes are on the crystal's structure and ground state.", "The crystal lies 27 meV per atom above another structure of this formula, a measured one (COD 2300296) in space group P2_1/c."]}, "run_times": {"this_property": ["Our DFT code, r²SCAN DFPT permittivity and Born charges with their ground state (6 atoms, 150 k-points, further k-points of its own for the field's response): 7 s on 4 vCPUs (AMD EPYC).", "Our DFT code, RPA@r²SCAN dielectric matrix at one q-point with its ground state (6 atoms, 8 k-points, 609 empty bands, 150 eV screening cutoff): 5 s on 4 vCPUs (AMD EPYC).", "Our DFT code, DD-RSH-CAM single point (6 atoms, 72 k-points): 10 s on 16 vCPUs (AMD EPYC).", "Our DFT code, DD-RSH-CAM's screened stand-in single point with band energies (6 atoms, 72 k-points, bands at 4 k-points): 15 s on 16 vCPUs (AMD EPYC).", "Our DFT code, r²SCAN single point (6 atoms, 150 k-points): 6 s on 4 vCPUs (Intel Xeon).", "Our DFT code, HSE06 single point with band energies (6 atoms, 72 k-points, bands at 4 k-points): 11 s on 16 vCPUs (AMD EPYC).", "Our DFT code, r²SCAN single point with band energies (6 atoms, 256 k-points, bands at 4 k-points): 9 s on 4 vCPUs (Intel Xeon).", "Our DFT code, r²SCAN DFPT Γ-point phonons, permittivity and Born charges with their ground state (6 atoms, 150 k-points, further k-points of its own for the field's response): 19 s on 4 vCPUs (AMD EPYC).", "pydefect, finite-size charge corrections, 27 runs: 2 to 3 s each on 4 vCPUs, summing to 61 s.", "Its runs, timed or not, include those on the perfect crystal, and the semilocal search for the defect's structures."]}}